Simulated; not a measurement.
{"formula": "YAu3", "space_group": "Pm-3n", "property": "plasma frequency and Fermi velocity", "method": {"name": "r²SCAN", "program": "The DFT code and BoltzTraP2 26.3.1", "known_error": "In our tests on 28 metals, its plasma frequencies missed the measured ones by 13% in the median and were mostly too high, most of all in the magnets Fe and FeSn, at 1.7 and 2.6 times the measured."}, "notes": ["BoltzTraP2 interpolated the bands from 819 irreducible k-points. The sums over the Fermi surface are at 300 K, without spin–orbit coupling. The plasma frequency is Drude's, unscreened. All electrons are taken to have one mean free path λ, which isn't calculated. Correlations that make electrons heavier are left out."], "structure": {"cell": {"a": 5.427}, "sites": [["Y", "2a", 0, 0, 0], ["Au", "6c", 0.25, 0, 0.5]], "relaxed_in": "r²SCAN", "starting_structure": "a calculated one from the Alexandria database"}, "values": {"plasma_frequency_eV": 2.64, "rms_fermi_velocity_1e5_m_per_s": 6.84, "resistivity_times_mean_free_path_1e-16_ohm_m2": 54.7}, "ground_state": {"method": "r²SCAN", "program": "dft", "energy_above_hull_meV_per_atom": 23, "magnetic_order": "none"}, "notes_on_the_results": {"notes": ["On their own k-mesh, these sums have 0.11 states per eV and atom at the Fermi level.", "The remaining notes are on the crystal's structure and ground state.", "The crystal lies 23 meV per atom above another structure of this formula, one from the Materials Project in space group Pmmn."]}, "run_times": {"this_property": ["r²SCAN single point with band energies, 3 runs (8 atoms, 250 k-points): from 9 s (bands at 60 k-points) to 29 s (bands at 140 k-points) on 4 vCPUs, summing to 50 s.", "r²SCAN single point with band energies, 6 runs (8 atoms, 250 k-points): from 10 s (bands at 320 k-points) to 34 s (bands at 330 k-points) on 16 vCPUs, summing to 92 s.", "BoltzTraP2, band interpolation and Boltzmann transport, 5 runs (8 atoms, 5 bands): from 7 s (28 irreducible k-points) to 15 s (819 irreducible k-points) on 4 vCPUs (AMD EPYC), summing to 53 s.", "Together these used 31 vCPU-minutes."]}}